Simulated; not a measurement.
{"formula": "Ba2V3O9", "space_group": "P2_1", "property": "refractive index and optical absorption", "method": {"name": "r²SCAN+U by independent particles, moved to HSE06's gap, without excitons, local fields, phonons or spin–orbit coupling", "program": "dft", "known_error": "We have no test on magnets, and in our tests on 54 other crystals with direct gaps over 1.2 eV, it missed the refractive index measured below the gap by 3% on average."}, "notes": ["In a magnet one shift for all transitions is crude, and those within an ion's own shell, which colour many such crystals, are missing.", "The onsets share the error of HSE06's gap. In our tests on seven magnetic oxides of Ti or V, HSE06's gap was 0.9 to 2.2 eV wider than the measured one.", "The remaining notes are on the crystal's structure and ground state.", "r²SCAN+U can choose the wrong magnetic order, or give one to a crystal that really has none.", "A U can give moments to a compound with one d electron that really has none, as it does the metal SrVO₃, and VO₂, whose ions really pair."], "caution": "The crystal's structure or ground state is in some doubt; see the notes after the results.", "values": {"refractive_index_at_long_wavelengths": 1.96, "electronic_permittivity": 3.86, "refractive_index_at_589_nm": 2.01, "refractive_index_at_589_nm_by_polarisation": {"nearly perpendicular to the bc plane": 1.97, "along b": 2.02, "at 3° from c": 2.04}, "birefringence_at_long_wavelengths": 0.061, "birefringence_at_589_nm": 0.068, "abbe_number": 30, "onset_of_direct_absorption_at_1_per_μm_eV": 4.44, "onset_above_band_gap_eV": 1.18, "onset_of_direct_absorption_at_10_per_μm_eV": 4.86, "direct_absorption_at_589_nm_per_μm": 0, "efficiency_of_an_ideal_solar_cell_0.5_μm_thick_by_direct_absorption_percent": 0.2}, "structure": {"cell": {"a": 8.341, "b": 5.884, "c": 9.365, "beta": 114.53}, "sites": [["Ba", "2a", 0.2041, 0, 0.0904], ["Ba", "2a", 0.2041, 0.5313, 0.7327], ["V", "2a", 0.0832, 0.5011, 0.309], ["V", "2a", 0.486, 0.506, 0.1828], ["V", "2a", 0.4772, 0.2287, 0.4909], ["O", "2a", 0.0093, 0.7383, 0.2004], ["O", "2a", 0.0178, 0.2816, 0.1811], ["O", "2a", 0.0169, 0.9645, 0.5716], ["O", "2a", 0.2767, 0.5127, 0.049], ["O", "2a", 0.3223, 0.5054, 0.4252], ["O", "2a", 0.3397, 0.0112, 0.4253], ["O", "2a", 0.3792, 0.99, 0.9078], ["O", "2a", 0.4821, 0.7604, 0.702], ["O", "2a", 0.474, 0.2535, 0.7019]], "relaxed_in": "r²SCAN+U (U = 1 eV on V)", "starting_structure": "a measured one from the Crystallography Open Database"}, "ground_state": {"method": "r²SCAN+U", "program": "dft", "energy_above_hull_meV_per_atom": 0, "magnetic_order": "antiferromagnetic"}, "notes_on_the_results": {"notes": ["Every transition is moved up by 1.56 eV, which makes the least direct gap 3.27 eV, as in HSE06. That is also its band gap, to within 0.02 eV.", "The transition across r²SCAN+U's least direct gap, at Γ, is forbidden or nearly so: its Kane energy 2|p|²/m is under 0.01 eV. No transition at that point up to 3.0 eV higher has a mean Kane energy of 1 eV.", "Direct absorption that is under 1 per μm, but can still matter in a thick piece, begins at the least direct gap of 3.27 eV.", "The polarisations' onsets lie close together: their spread, from where one reaches 1 per μm to where all do, is 0.01 eV.", "Up to 10 eV, the mean ε₂, smoothed, has peaks of 1.1 at 5.0 eV, 4.1 at 6.3 eV and 5.5 at 9.1 eV.", "The remaining notes are on the crystal's structure and ground state.", "In rougher runs, whose k-points may differ, another magnetic order has nearly the lowest one's energy, and a gap in r²SCAN+U that is about 0.4 eV narrower."]}, "run_times": {"this_property": ["HSE06 single point with band energies (28 atoms, 24 k-points, bands at 4 k-points, spin-polarised): 16 min on 16 vCPUs (AMD EPYC).", "r²SCAN+U single point with independent-particle optics, 2 runs (28 atoms, 96 k-points, spin-polarised): 2.9 min (1 k-point for the optics, 91 empty bands) and 43 min (138 empty bands) on 16 vCPUs (AMD EPYC).", "Together these used 17 vCPU-hours."]}}